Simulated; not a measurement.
{"formula": "Ba4Lu6O13", "space_group": "Iba2", "property": "relaxed structure and formation energy", "method": {"name": "r²SCAN", "program": "dft", "known_error": "On oxides and halides in our tests, it missed measured formation enthalpies by 0.07 eV per atom and volumes by 1% on average. Its competing phases and elements may have used any of our builds. Put on one zero, their energies agreed within 0.13 meV per atom in nine of ten, but about one magnetic run in fifty ended in another state."}, "notes": ["The hull is built from a list of measured and predicted phases of these elements, in the same method. Most of those were relaxed by a learned potential and then loosely by DFT, which in a few left the potential's cell as it was.", "A label such as Ba1 counts that element's sites, in the structure's order.", "The formation energy is relative to bcc Ba, hcp Lu (ferromagnetic in r²SCAN, unlike the real metal; the moments lower that metal by about 25 meV per Lu atom) and O₂ molecules.", "Our list of phases has no other structure of this formula, so none was compared.", "The relaxed crystal is itself among the listed phases, one from the Materials Project.", "The gap in r²SCAN is typically 20 to 30% too narrow, by our tests."], "values": {"formation_energy_eV_per_atom": -3.449, "energy_above_hull_meV_per_atom": 64, "cohesive_energy_eV_per_atom": 6.54, "band_gap_eV": 2.56, "gap_is_direct": true, "least_direct_gap_eV": 2.56, "density_g_per_cm3": 7.88, "volume_Å3_per_atom": 16.56, "magnetic_order": "none", "dimensions_of_bonding": 3, "is_polar": true, "nearest_neighbours_Å": {"Lu–O": 2.05, "Ba–O": 2.66}, "neighbours": {"Ba1": "9 O at 2.66 to 3.12 Å", "Ba2": "9 O (8 at 2.70 to 3.06 and 1 at 3.54 Å) and 3 Lu (1 at 3.45, 1 at 3.49 and 1 at 3.54 Å) [1 more O at 3.91 Å]", "Lu1 and Lu3": "5 O at 2.05 to 2.33 Å", "Lu2": "6 O at 2.12 to 2.34 Å [LuO₆ octahedron, uneven bonds, angles 87 to 94°]", "O1": "4 Lu (2 at 2.25 and 2 at 2.33 Å)", "O2, O4 and O7": "2 Lu at 2.08 to 2.29 Å (172 to 176° apart) and 4 Ba at 2.70 to 3.12 Å", "O3": "3 Lu (1 at 2.16, 1 at 2.26 and 1 at 2.30 Å) and 1 Ba at 2.66 Å", "O5": "2 Lu at 2.05 and 2.34 Å (164° apart) and 4 Ba (3 at 2.97 to 3.06 and 1 at 3.54 Å)", "O6": "3 Lu (1 at 2.15, 1 at 2.21 and 1 at 2.23 Å) and 1 Ba at 2.93 Å"}, "shortest_distances_of_other_pairs_Å": {"Lu–Lu": 3.27, "Ba–Ba": 3.67}, "lowest_mixture_of_other_formulas": [{"formula": "Ba3Lu4O9", "space_group": "R3", "share_of_atoms": 0.696, "formation_energy_eV_per_atom": -3.486, "structure_is_from": "the Materials Project"}, {"formula": "BaLu2O4", "space_group": "Pnma", "share_of_atoms": 0.304, "formation_energy_eV_per_atom": -3.576, "structure_is_from": "the Materials Project"}], "energy_above_that_mixture_meV_per_atom": 64}, "structure": {"cell": {"a": 12.184, "b": 20.907, "c": 5.982}, "sites": [["Ba", "8c", 0.1202, 0.3337, 0], ["Ba", "8c", 0.1423, 0.1584, 0.0056], ["Lu", "8c", 0.1036, 0.4502, 0.5117], ["Lu", "8c", 0.1233, 0.2419, 0.5012], ["Lu", "8c", 0.129, 0.0351, 0.5758], ["O", "4a", 0, 0, 0.3146], ["O", "8c", 0.0037, 0.2351, 0.7591], ["O", "8c", 0.0671, 0.4507, 0.8644], ["O", "8c", 0.1162, 0.3512, 0.4814], ["O", "8c", 0.1442, 0.1307, 0.5038], ["O", "8c", 0.2267, 0.0315, 0.8869], ["O", "8c", 0.2495, 0.2534, 0.7513]], "relaxed_in": "r²SCAN", "before_relaxation": {"source": "a calculated one from the Materials Project", "space_group": "P1", "cell": {"a": 5.985, "b": 12.176, "c": 12.557, "alpha": 61.07, "beta": 76.25, "gamma": 89.99}, "sites": [["Ba", "1a", 0, 0, 0], ["Ba", "1a", 0.0006, 0.4942, 0.9903], ["Ba", "1a", 0.1716, 0.1663, 0.6472], ["Ba", "1a", 0.1739, 0.6796, 0.6376], ["Ba", "1a", 0.4973, 0.7378, 0.9986], ["Ba", "1a", 0.5025, 0.2515, 0.9902], ["Ba", "1a", 0.6734, 0.9226, 0.6467], ["Ba", "1a", 0.6776, 0.4149, 0.6383], ["Lu", "1a", 0.0869, 0.8317, 0.8234], ["Lu", "1a", 0.0921, 0.3361, 0.8134], ["Lu", "1a", 0.2322, 0.5446, 0.3907], ["Lu", "1a", 0.2753, 0.0542, 0.4148], ["Lu", "1a", 0.305, 0.8704, 0.247], ["Lu", "1a", 0.3728, 0.3624, 0.2223], ["Lu", "1a", 0.5861, 0.0789, 0.8257], ["Lu", "1a", 0.5912, 0.5851, 0.8135], ["Lu", "1a", 0.7331, 0.7988, 0.3902], ["Lu", "1a", 0.774, 0.2662, 0.4149], ["Lu", "1a", 0.8049, 0.6176, 0.2462], ["Lu", "1a", 0.8731, 0.15, 0.2221], ["O", "1a", 0.0093, 0.2318, 0.0268], ["O", "1a", 0.0191, 0.3238, 0.2214], ["O", "1a", 0.0369, 0.7083, 0.3175], ["O", "1a", 0.1911, 0.4456, 0.5852], ["O", "1a", 0.2161, 0.9422, 0.61], ["O", "1a", 0.3321, 0.7016, 0.8304], ["O", "1a", 0.3316, 0.9511, 0.8335], ["O", "1a", 0.341, 0.4659, 0.8067], ["O", "1a", 0.3438, 0.2126, 0.8072], ["O", "1a", 0.4187, 0.2274, 0.4153], ["O", "1a", 0.4312, 0.903, 0.3793], ["O", "1a", 0.4573, 0.9674, 0.0528], ["O", "1a", 0.492, 0.511, 0.2608], ["O", "1a", 0.5117, 0.4755, 0.027], ["O", "1a", 0.5183, 0.1883, 0.2216], ["O", "1a", 0.536, 0.7085, 0.3177], ["O", "1a", 0.6987, 0.7004, 0.5836], ["O", "1a", 0.7123, 0.1849, 0.6103], ["O", "1a", 0.8323, 0.2018, 0.8321], ["O", "1a", 0.8336, 0.953, 0.828], ["O", "1a", 0.8411, 0.4617, 0.8078], ["O", "1a", 0.8436, 0.7156, 0.8057], ["O", "1a", 0.9187, 0.0921, 0.4156], ["O", "1a", 0.9317, 0.4529, 0.378], ["O", "1a", 0.9567, 0.7149, 0.052], ["O", "1a", 0.9918, 0.963, 0.2592]]}}, "notes_on_the_results": {"notes": ["DFT reaches this structure both by itself and after a learned potential has taken the relaxation's first steps. No distortion of lower symmetry was looked for, except any that an order of spins or orbitals brings, so the crystal may be unstable against one.", "The crystal's relaxation began in space group P1 with 46 atoms in the primitive cell, and ended within 0.03 Å of the higher symmetry of space group Iba2.", "Through its 9 O, each Ba shares faces with 5 Ba and 4 Lu, edges with 2 Lu, and corners with 8 Ba and 3 Lu. Through its 5 O, Lu1 shares edges with 3 Ba and 1 Lu, and corners with 2 Ba and 7 Lu (Lu–O–Lu 110 to 172°). Through its 6 O, Lu2 shares faces with 8 Ba, and corners with 6 Lu (Lu–O–Lu 164 to 176°). Through its 5 O, Lu3 shares edges with 1 Ba and 3 Lu, and corners with 4 Ba and 5 Lu (Lu–O–Lu 117 to 164°).", "No moments survive from a start with parallel spins.", "The band gap is direct, at Γ. The valence bands are as high at the zone-boundary point k = (0, 1, 0), to within 0.01 eV. Here k is in the reciprocal axes of the conventional cell."]}, "run_times": {"relaxation_and_ground_state": ["The learned potential PET-MAD, first guess at the structure, which DFT may not use (46 atoms): 15 s on 4 vCPUs (AMD EPYC).", "r²SCAN single point (46 atoms, 16 k-points, spin-polarised): 47 s on 16 vCPUs (AMD EPYC).", "r²SCAN single point (46 atoms, 16 k-points, spin-polarised): 5 s on one H100 GPU.", "r²SCAN relaxation, 2 runs (46 atoms): 5 s (60 k-points, 2 steps) and 6 s (16 k-points, 7 steps) on one H100 GPU.", "r²SCAN relaxation (46 atoms, 12 k-points, 5 steps): 2.5 min on 4 vCPUs (Intel Xeon Platinum 8488C).", "r²SCAN single point with band energies, 2 runs (46 atoms, 16 k-points): 78 s (bands at 29 k-points) and 1.8 min (bands at 95 k-points) on 16 vCPUs.", "Together these used 72 vCPU-minutes and 16 s of an H100."]}}